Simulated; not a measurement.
{"material": "amorphous SiO₂/largely crystalline HfO₂ with an oxide layer of Li", "family": "dipole layers between amorphous silica and largely crystalline hafnia", "design": {"dopant": "Li", "codopant": null, "share": 50}, "added_cations_1e14_per_cm2": {"Li": 7.26}, "method": "Learned potentials made this structure. NEP89 quenched the two films, and PET-MAD relaxed them, and then, with every mass set to 25 u, melted the middle of the stack at 5000 K, held it at 3200 K for 4.5 ps, cooled it to 1400 K in 9 ps and then to 100 K, and relaxed it. r²SCAN at 500 eV (PAW, Γ point, dipole correction) then relaxed it for up to 12 steps, towards 0.12 eV/Å. Atoms tagged 0 stayed where the potentials put them, and those tagged 2 moved as one body. The undoped stacks' and crystalline oxides' values were calculated beforehand in the DFT code, with the same PAW files. A threshold shift is the vacuum step of a blank, which is the same stack with a layer of HfO₂, less this stack's.", "check_against_measurements": "This method missed its check: for six elements, differences between mean shifts were 0.32 V off, where 0.25 was allowed and predicting no change gives 0.44. That supports a large change's direction, and not its size. The other quantities are unchecked. No measured shift was compared for Li.", "limits": "There is no silicon channel, gate metal or fixed charge, and the layer was put at the interface by hand. The potentials have no explicit long-range electrostatics. PET-MAD's energies favour large dipoles more than r²SCAN's do, so it probably exaggerates differences between layers. The slab's free faces can set its gap. The melt's height is fixed by an assumed volume for each oxide, which the added thickness mostly repeats.", "note": "This is one small glass. Its step scatters from glass to glass by 0.6 to 1.2 V, depending on the layer, so only the mean of many is a prediction. A state's shares are as the DFT code divides it among the atoms, and another division would give other shares.", "zero_of_the_shifts": "The blank only adds HfO₂ to HfO₂, which should shift nothing, yet its vacuum step lies 0.26 ± 0.05 V from that of the stack with no layer, for an unknown cause. So the zero of these shifts is unsure by about that much, and those from the blank were mostly more negative than the measured ones.", "threshold_shift_of_all_cells_V": {"mean": -0.852, "standard_error": 0.079, "cells": 126, "mean_from_the_stack_with_no_layer": -0.586}, "r2SCAN": {"vacuum_step_hafnia_less_silica_eV": 0.171, "slab_gap_eV": 4.02, "highest_filled_state_shares": {"Si": 0.0, "O": 0.95, "Hf": 0.04, "Li": 0.0}, "lowest_empty_state_shares": {"Si": 0.33, "O": 0.64, "Hf": 0.0, "Li": 0.02}, "threshold_shift_V": -1.955, "largest_force_left_eV_per_angstrom": 0.079, "dopants": {"Li": {"effective_coordination_number": 3.2, "oxygen_bond_angstrom": 1.961, "share_of_its_oxygens_on_Si": 0.59, "share_of_its_oxygens_on_Hf": 0.73}}, "Si_O_Si_bridges": 42, "oxygens_on_one_Si": 12, "O_O_bonds": 0}, "structure_from_the_learned_potentials": {"cell_angstrom": [10.5, 10.5, 27.0], "elements": "Si Si Si O O Si O Si O O O O O Si O Si O Si O O O Si O O Si O O O O O Si Si Si O Si Si O Si O O O O Si O Si O O O O O Si Si O O O Si Si O O O Si O O Si O O O O O O O O O O Hf O Hf Hf Hf O O Hf O O O O O O Hf Hf O Hf Hf O O Hf Hf O O Hf Hf Hf O O O Hf O Hf O Hf Hf O O O O O Hf O O Hf O O O O O O O O O O Hf O O O O O Hf O O Hf O O O Hf Li Li Li Li Li Li O O Li O Li O", "tags": "011111111000010101011101111100100011001111100111110000000001000010010111211122221121122112212122121221212111221211121122111121211211222121222221111111111111", "positions_angstrom": [[6.223, 4.49, 6.379], [6.134, 4.336, 9.478], [8.346, 2.56, 10.255], [2.411, 8.836, 10.885], [8.539, 10.13, 13.062], [0.888, 5.646, 10.778], [0.968, 4.846, 9.342], [2.919, 6.389, 15.035], [0.056, 5.18, 12.076], [4.187, 0.811, 5.728], [7.568, 8.087, 5.83], [6.368, 3.982, 7.907], [7.666, 4.291, 5.631], [5.548, 7.955, 12.281], [9.73, 7.758, 7.311], [4.724, 0.483, 11.958], [4.166, 2.169, 7.922], [7.654, 0.561, 12.06], [9.373, 4.705, 7.565], [8.577, 1.848, 11.699], [3.513, 1.261, 12.707], [3.317, 1.48, 14.401], [4.89, 8.663, 6.183], [4.315, 5.676, 14.596], [9.94, 9.215, 12.888], [6.843, 5.77, 9.729], [9.41, 7.721, 13.262], [7.196, 10.427, 10.641], [3.679, 10.112, 8.022], [10.27, 10.38, 7.039], [7.516, 0.163, 9.073], [9.988, 9.17, 8.053], [6.169, 7.696, 6.639], [6.127, 0.39, 8.204], [6.086, 7.18, 9.634], [3.981, 5.879, 10.754], [9.416, 6.224, 5.282], [9.2, 7.764, 5.776], [9.545, 3.518, 9.892], [2.47, 5.689, 11.146], [3.348, 7.856, 15.661], [10.377, 9.438, 11.317], [0.953, 8.638, 10.339], [8.571, 9.499, 8.73], [10.389, 3.931, 8.578], [6.468, 8.035, 10.926], [8.327, 1.55, 8.988], [6.884, 3.238, 10.375], [0.378, 7.126, 10.351], [6.331, 7.712, 13.621], [9.216, 4.729, 5.935], [3.746, 9.859, 6.402], [6.428, 7.874, 8.262], [5.076, 3.48, 5.773], [2.205, 9.547, 5.861], [0.645, 10.102, 5.705], [0.906, 2.618, 6.036], [0.977, 9.071, 8.673], [0.717, 1.18, 5.234], [4.421, 6.986, 9.574], [3.995, 2.358, 6.302], [5.842, 6.102, 6.341], [2.51, 2.918, 5.91], [4.596, 0.791, 8.685], [4.523, 0.757, 10.315], [0.59, 2.769, 7.656], [10.373, 3.712, 5.359], [4.656, 9.356, 12.246], [10.183, 8.895, 5.01], [0.676, 9.55, 13.881], [6.171, 0.987, 12.632], [4.691, 6.564, 12.042], [9.846, 4.654, 20.168], [6.468, 0.816, 16.385], [8.216, 4.728, 16.435], [8.13, 8.531, 18.177], [1.097, 0.519, 20.46], [6.346, 8.428, 21.557], [2.842, 3.181, 21.56], [6.346, 9.902, 20.168], [2.752, 0.097, 16.803], [9.943, 2.227, 17.816], [6.346, 1.929, 19.975], [0.957, 0.767, 18.395], [4.538, 8.433, 17.977], [4.594, 1.884, 21.933], [1.096, 1.89, 21.933], [4.732, 0.722, 18.324], [6.393, 2.226, 17.866], [9.846, 3.183, 21.56], [2.847, 9.904, 20.174], [9.911, 7.383, 17.716], [6.343, 3.18, 21.559], [2.7, 5.555, 16.471], [1.096, 7.138, 21.933], [9.849, 8.432, 21.562], [4.727, 10.019, 16.665], [2.846, 1.932, 19.974], [6.449, 8.772, 16.258], [4.596, 0.518, 20.459], [4.594, 5.766, 20.453], [8.1, 10.0, 16.819], [6.349, 7.178, 19.971], [4.642, 5.906, 18.216], [8.092, 1.885, 21.931], [0.902, 10.02, 15.939], [6.329, 6.053, 16.253], [2.734, 1.834, 17.919], [8.097, 7.135, 21.926], [1.095, 5.771, 20.457], [6.371, 7.328, 17.855], [1.092, 4.332, 21.986], [6.454, 3.508, 16.132], [8.127, 3.309, 18.055], [1.57, 6.335, 14.19], [4.594, 4.326, 21.981], [10.056, 5.965, 13.9], [1.047, 6.157, 18.387], [9.852, 1.934, 19.976], [2.847, 8.43, 21.56], [1.747, 1.287, 14.781], [1.295, 3.149, 17.675], [9.881, 6.122, 16.134], [8.14, 0.797, 18.351], [8.094, 4.327, 21.982], [8.146, 6.006, 18.182], [9.848, 9.904, 20.173], [9.552, 8.809, 16.054], [8.272, 5.194, 14.343], [6.345, 4.651, 20.168], [2.819, 7.215, 17.811], [9.844, 0.802, 16.263], [4.597, 7.133, 21.926], [2.845, 7.181, 19.973], [9.856, 7.184, 19.974], [4.454, 3.149, 17.799], [8.095, 5.766, 20.455], [1.213, 8.461, 17.329], [2.843, 4.654, 20.171], [8.096, 0.516, 20.46], [4.598, 9.574, 21.984], [8.094, 9.576, 21.985], [1.098, 9.58, 21.99], [4.724, 4.608, 16.402], [0.947, 4.823, 16.952], [5.804, 1.959, 14.936], [5.309, 7.471, 15.153], [7.898, 8.034, 14.489], [3.392, 8.672, 9.365], [0.114, 2.225, 15.0], [4.644, 4.505, 10.145], [9.743, 3.452, 16.107], [6.428, 5.742, 14.008], [4.342, 0.263, 14.813], [2.477, 9.37, 12.701], [3.958, 2.824, 15.049]]}, "structure_after_r2SCAN": {"cell_angstrom": [10.5, 10.5, 27.0], "elements": "Si Si Si O O Si O Si O O O O O Si O Si O Si O O O Si O O Si O O O O O Si Si Si O Si Si O Si O O O O Si O Si O O O O O Si Si O O O Si Si O O O Si O O Si O O O O O O O O O O Hf O Hf Hf Hf O O Hf O O O O O O Hf Hf O Hf Hf O O Hf Hf O O Hf Hf Hf O O O Hf O Hf O Hf Hf O O O O O Hf O O Hf O O O O O O O O O O Hf O O O O O Hf O O Hf O O O Hf Li Li Li Li Li Li O O Li O Li O", "tags": "011111111000010101011101111100100011001111100111110000000001000010010111211122221121122112212122121221212111221211121122111121211211222121222221111111111111", "positions_angstrom": [[6.223, 4.49, 6.379], [6.166, 4.311, 9.489], [8.391, 2.531, 10.254], [2.42, 8.813, 10.888], [8.576, 10.093, 13.051], [0.895, 5.643, 10.668], [0.98, 4.902, 9.208], [3.029, 6.082, 14.675], [0.014, 5.077, 11.865], [4.187, 0.811, 5.728], [7.568, 8.087, 5.83], [6.368, 3.982, 7.907], [7.666, 4.291, 5.631], [5.526, 7.992, 12.161], [9.73, 7.758, 7.311], [4.76, 0.544, 11.938], [4.166, 2.169, 7.922], [7.7, 0.54, 12.059], [9.373, 4.705, 7.565], [8.634, 1.816, 11.691], [3.618, 1.476, 12.626], [3.308, 1.33, 14.286], [4.89, 8.663, 6.183], [4.408, 5.302, 14.261], [10.003, 9.192, 12.808], [6.883, 5.744, 9.711], [9.461, 7.687, 13.106], [7.208, 10.426, 10.644], [3.679, 10.112, 8.022], [10.27, 10.38, 7.039], [7.515, 0.158, 9.074], [9.988, 9.17, 8.053], [6.169, 7.696, 6.639], [6.127, 0.39, 8.204], [6.088, 7.126, 9.592], [3.968, 5.857, 10.695], [9.416, 6.224, 5.282], [9.2, 7.764, 5.776], [9.594, 3.48, 9.888], [2.466, 5.619, 11.044], [3.453, 7.577, 15.216], [10.35, 9.469, 11.22], [0.965, 8.652, 10.324], [8.571, 9.499, 8.73], [10.389, 3.931, 8.578], [6.458, 8.037, 10.829], [8.341, 1.536, 8.978], [6.932, 3.214, 10.366], [0.402, 7.139, 10.317], [6.358, 7.645, 13.433], [9.216, 4.729, 5.935], [3.746, 9.859, 6.402], [6.428, 7.874, 8.262], [5.076, 3.48, 5.773], [2.205, 9.547, 5.861], [0.645, 10.102, 5.705], [0.906, 2.618, 6.036], [0.977, 9.071, 8.673], [0.717, 1.18, 5.234], [4.433, 6.903, 9.472], [3.995, 2.358, 6.302], [5.842, 6.102, 6.341], [2.51, 2.918, 5.91], [4.596, 0.791, 8.685], [4.55, 0.82, 10.298], [0.59, 2.769, 7.656], [10.373, 3.712, 5.359], [4.693, 9.409, 12.1], [10.183, 8.895, 5.01], [0.784, 9.502, 13.718], [6.226, 1.013, 12.626], [4.564, 6.679, 11.951], [9.986, 4.584, 19.763], [6.571, 0.778, 15.944], [8.331, 4.686, 16.116], [8.239, 8.506, 17.838], [1.237, 0.45, 20.056], [6.486, 8.358, 21.153], [2.982, 3.111, 21.155], [6.486, 9.832, 19.764], [2.941, 0.062, 16.537], [10.089, 2.225, 17.442], [6.485, 1.859, 19.57], [0.986, 0.642, 17.84], [4.662, 8.369, 17.516], [4.734, 1.815, 21.528], [1.235, 1.82, 21.528], [4.92, 0.688, 17.928], [6.542, 2.156, 17.496], [9.985, 3.113, 21.156], [2.987, 9.834, 19.77], [10.049, 7.377, 17.394], [6.482, 3.11, 21.155], [2.843, 5.357, 16.176], [1.235, 7.068, 21.529], [9.988, 8.362, 21.157], [4.883, 9.974, 16.297], [2.986, 1.862, 19.57], [6.623, 8.725, 15.878], [4.735, 0.448, 20.055], [4.733, 5.696, 20.049], [8.217, 9.994, 16.461], [6.488, 7.108, 19.566], [4.793, 5.883, 17.865], [8.231, 1.815, 21.527], [0.99, 10.12, 15.875], [6.444, 6.016, 15.898], [2.995, 1.909, 17.452], [8.236, 7.065, 21.522], [1.234, 5.701, 20.053], [6.535, 7.313, 17.489], [1.231, 4.262, 21.582], [6.558, 3.456, 15.781], [8.265, 3.265, 17.664], [1.638, 5.997, 13.903], [4.734, 4.256, 21.576], [10.08, 5.889, 13.68], [1.156, 6.076, 17.974], [9.991, 1.864, 19.572], [2.986, 8.36, 21.155], [1.725, 1.256, 14.597], [1.443, 3.105, 17.47], [9.873, 6.192, 15.774], [8.218, 0.762, 17.979], [8.234, 4.257, 21.578], [8.257, 5.964, 17.831], [9.988, 9.834, 19.769], [9.769, 8.859, 15.875], [8.332, 5.036, 14.023], [6.484, 4.582, 19.763], [2.928, 7.117, 17.412], [9.806, 0.883, 15.857], [4.737, 7.063, 21.522], [2.984, 7.111, 19.568], [9.996, 7.114, 19.569], [4.686, 3.174, 17.656], [8.234, 5.696, 20.051], [1.402, 8.407, 17.05], [2.982, 4.584, 19.767], [8.235, 0.446, 20.056], [4.737, 9.505, 21.58], [8.234, 9.506, 21.581], [1.238, 9.51, 21.585], [4.883, 4.582, 16.207], [1.062, 4.694, 16.59], [5.988, 1.993, 14.597], [5.357, 7.366, 14.913], [7.883, 8.041, 14.259], [3.43, 8.641, 9.391], [0.067, 2.2, 14.592], [4.691, 4.475, 10.176], [9.998, 3.561, 15.795], [6.518, 5.642, 13.793], [4.237, -0.019, 14.428], [2.537, 9.128, 12.787], [3.934, 2.463, 15.293]]}, "run_times": ["melt and quench of 2 cells with the learned potential PET-MAD, 64 runs (156 atoms): 1,979 to 5,468 s each on 4 vCPUs (AMD EPYC, Intel Xeon).", "r²SCAN relaxation, 126 runs (156 atoms): 79 to 797 s each on 16 vCPUs (AMD EPYC, Intel Xeon).", "HSE06 single point, 4 runs (156 atoms): 360 to 636 s each on 16 vCPUs (AMD EPYC, Intel Xeon)."]}